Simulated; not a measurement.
{"formula": "Y2Ag2Al", "space_group": "Immm", "property": "plasma frequency and Fermi velocity", "method": {"name": "r²SCAN", "program": "The DFT code and BoltzTraP2 26.3.1", "known_error": "In our tests on 28 metals, its plasma frequencies missed the measured ones by 13% in the median and were mostly too high, most of all in the magnets Fe and FeSn, at 1.7 and 2.6 times the measured."}, "notes": ["BoltzTraP2 interpolated the bands from 911 irreducible k-points. The sums over the Fermi surface are at 300 K, without spin–orbit coupling. The plasma frequency is Drude's, unscreened. All electrons are taken to have one mean free path λ, which isn't calculated. Correlations that make electrons heavier are left out.", "These are the figures of the magnetic order that is given, and can change much with that order."], "caution": "The crystal's structure or ground state is in some doubt; see the notes after the results.", "values": {"plasma_frequency_eV": 4.09, "rms_fermi_velocity_1e5_m_per_s": 4.61, "resistivity_times_mean_free_path_1e-16_ohm_m2": 14.5, "lowest_plasma_frequency_eV": 3.7, "highest_plasma_frequency_eV": 4.48, "resistivity_times_mean_free_path_along_best_axis_1e-16_ohm_m2": 12.6, "resistivity_times_mean_free_path_along_worst_axis_1e-16_ohm_m2": 16.7, "spin_polarisation_of_current_percent": -7}, "structure": {"cell": {"a": 4.421, "b": 5.838, "c": 8.821}, "sites": [["Y", "4i", 0, 0, 0.2994], ["Ag", "4g", 0, 0.2636, 0], ["Al", "2b", 0, 0.5, 0.5]], "relaxed_in": "r²SCAN", "starting_structure": "a calculated one from the Alexandria database"}, "ground_state": {"method": "r²SCAN", "program": "dft", "energy_above_hull_meV_per_atom": 59, "magnetic_order": "ferromagnetic", "kind_of_order_is_decided_in_this_method": false}, "notes_on_the_results": {"notes": ["The plasma frequency is 4.48 eV along a, 4.05 along b and 3.70 along c, with a root mean square of 4.09.", "The resistivity times λ is 12.6 × 10⁻¹⁶ Ω m² along a, 14.9 along b and 16.7 along c, with a harmonic mean of 14.5.", "The mean plasma frequency is 2.79 eV for the majority spin and 2.99 eV for the minority spin, which add in squares. In these sums the two spins have 0.34 and 0.34 states per eV and atom, with root-mean-square velocities of 4.45 and 4.77 × 10⁵ m/s. With one relaxation time, the current's spin polarisation is 7%, in favour of the minority spin.", "The remaining notes are on the crystal's structure and ground state.", "The magnetic order is undecided, since the lowest states are too close to rank with confidence. DFT often gives a metal weak moments that the real one lacks, so this one's may not be real."]}, "run_times": {"this_property": ["r²SCAN single point with band energies, 5 runs (5 atoms, 864 k-points, spin-polarised): from 12 s (bands at 320 k-points) to 25 s (bands at 911 k-points) on 16 vCPUs, summing to 89 s.", "BoltzTraP2, band interpolation and Boltzmann transport, 3 runs (5 atoms, 11 bands): from 7 s (136 irreducible k-points) to 16 s (911 irreducible k-points) on 4 vCPUs (AMD EPYC), summing to 32 s.", "Together these used 26 vCPU-minutes."]}}